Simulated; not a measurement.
{"formula": "Mg4P6N12S", "space_group": "I-43m", "property": "point defect", "of": {"defect": "Si on N's site"}, "method": {"name": "HSE06 supercell at one k-point, with the atoms held where r²SCAN left them after a search in PBEsol, and corrected for its size", "program": "VASP 6.6.1, with our DFT code for the band gap and the permittivities, and pydefect 0.10.1 for the correction", "known_error": "Only two deep acceptors' levels were checked, which were 0.06 and 0.13 eV deeper than measured."}, "notes": ["Only the nearest neighbours are listed, so longer bonds may be left out.", "The remaining notes are on the crystal's structure and ground state.", "The gap in r²SCAN is typically 20 to 30% too narrow, by our tests."], "caution": "Some of these results are doubtful; see the notes after them.", "values": {"host_band_gap_eV": 6.35, "stable_charges": [3, 2, 1, 0, -1], "transition_levels": [{"charges": "+3/+2", "above_valence_band_eV": 0.68, "below_conduction_band_eV": 5.67}, {"charges": "+2/+1", "above_valence_band_eV": 1.12, "below_conduction_band_eV": 5.23}, {"charges": "+1/0", "above_valence_band_eV": 3.33, "below_conduction_band_eV": 3.02}, {"charges": "0/-1", "above_valence_band_eV": 3.96, "below_conduction_band_eV": 2.39}]}, "structure": {"cell": {"a": 8.285}, "sites": [["Mg", "8c", 0.1713, 0.1713, 0.1713], ["P", "12d", 0.25, 0.5, 0], ["N", "24g", 0.1428, 0.1428, 0.4173], ["S", "2a", 0, 0, 0]], "relaxed_in": "r²SCAN", "starting_structure": "a measured one from the Crystallography Open Database"}, "ground_state": {"method": "r²SCAN", "program": "our DFT code", "energy_above_hull_meV_per_atom": 0, "magnetic_order": "none"}, "notes_on_the_results": {"notes": ["Charges from +3 to −1 were calculated, in a supercell of 92 atoms whose images lie 11.7 Å apart. There, at one mean-value k-point, away from Γ, VASP relaxed 15 defect structures with PBEsol, and then, with r²SCAN, the best at each charge that the defect held. A relaxation stops, often at its first step in the second functional, once it is predicted to gain under 4 meV more in the first or 8 meV in the second, and that gain is counted. One that runs out of steps may have up to 50 meV left. The size correction (after Kumagai and Oba) uses a static permittivity of 7.4.", "VASP then ran HSE06 on five of the defect's structures and on the perfect cell, with the atoms held. Those are the states that were stable in r²SCAN or might become so, and the hybrid hasn't tested any other charge. The valence-band top is the perfect cell's highest level, moved by r²SCAN's step from its k-point to the true top, and the gap of 6.4 eV is HSE06's by our DFT code.", "As the Fermi level rises through the gap, the defect's charge goes from +3 to +2, then +1, then 0, then −1. (+3/+2) lies 0.68 eV above the valence-band top and 5.67 eV below the conduction-band bottom. (+2/+1) lies 1.12 eV above the valence-band top and 5.23 eV below the conduction-band bottom. (+1/0) lies 3.33 eV above the valence-band top and 3.02 eV below the conduction-band bottom. (0/−1) lies 3.96 eV above the valence-band top and 2.39 eV below the conduction-band bottom.", "Counting from the valence-band top, the study from r²SCAN's energies, in the same gap, has (+3/+2) at 0.57 eV; (+2/+1) at 1.25 eV; (+1/0) at 3.26 eV; (0/−1) at 4.07 eV.", "At a charge of −1, it has 2 P at 2.09 Å and 2 Mg at 2.38 to 2.85 Å, where N had 2 P at 1.63 Å and 2 Mg at 2.07 to 3.03 Å, and lies 0.6 Å off the site, and one Mg atom has moved 0.8 Å away from the defect's site. At a charge of 0, with one unpaired electron and 63% of the atoms' spin on one Si, it has 2 P at 2.13 Å and 1 Mg at 2.42 Å, where N had 2 P at 1.63 Å and 1 Mg at 2.07 Å, and lies 0.6 Å off the site, and one Mg atom has moved 0.9 Å away from the defect's site. At a charge of +1, it has 1 N at 1.96 Å and 2 P at 2.20 Å, where N had 2 P at 1.63 Å and 1 Mg at 2.07 Å (of which 1 Mg is now 2.58 Å away), and lies 1.0 Å off the site. At a charge of +2, with one unpaired electron and 67% of the atoms' spin on one Si and one S, it has 1 N at 1.88 Å and 2 P at 2.22 Å, where N had 2 P at 1.63 Å and 1 Mg at 2.07 Å (of which 1 Mg is now 2.81 Å away), and lies 1.0 Å off the site, and one Mg atom has moved 0.7 Å away from the defect's site. At a charge of +3, it has 2 N at 2.13 Å, 1 S at 2.20 Å and 2 P at 2.44 Å, where N had 2 P at 1.63 Å and 1 Mg at 2.07 Å (of which 1 Mg is now 2.83 Å away), and lies 1.4 Å off the site, and one Mg atom has moved 1.3 Å away from the defect's site.", "HSE06 often makes so wide a gap too narrow, by a few tenths of an eV or, in the widest, by over 2 eV, so levels may lie further from one edge or both than is given, and one just inside the true gap may be missed."]}, "run_times": {"this_property": ["Our DFT code, r²SCAN single point (23 atoms, 32 k-points): 11 s on 4 vCPUs (AMD EPYC).", "Our DFT code, HSE06 single point with band energies (23 atoms, 3×3×3 k-mesh, bands at 2 k-points): 33 s on 16 vCPUs (AMD EPYC).", "Our DFT code, r²SCAN single point with band energies (23 atoms, 4×4×4 k-mesh, bands at 4 k-points): 13 s on 4 vCPUs (AMD EPYC).", "Our DFT code, r²SCAN DFPT Γ-point phonons, permittivity and Born charges with their ground state (23 atoms, 32 k-points, further k-points of its own for the field's response): 92 s on 16 vCPUs (Intel Xeon).", "pydefect, finite-size charge corrections, 20 runs: 2 s each on 4 vCPUs, summing to 40 s.", "Its runs, timed or not, include those on the perfect crystal, and the semilocal search for the defect's structures."]}}